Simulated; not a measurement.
{"formula": "AgCuAl2Te4", "space_group": "I-4", "property": "point defect", "of": {"defect": "Cu on Al's site", "site": ["Al", "2d", 0, 0.5, 0.75]}, "method": {"name": "r²SCAN+rVV10 supercell at one k-point, searched from several starting structures in PBEsol, corrected for its size, and set against HSE06's band edges", "program": "VASP 6.6.1, with our DFT code for the band edges and the permittivity, and pydefect 0.10.1 for the correction", "known_error": "This sort of defect wasn't checked systematically, but donors' levels deeper than 0.1 eV were 0.4 eV from measured ones on average, and anion vacancies' 0.6 eV; formation energies were 0.5 eV off for Schottky and Frenkel pairs, nearly all in halides, and a like calculation of neutral oxygen vacancies was 0.8 eV off."}, "notes": ["Charges from +2 to −4 were calculated, in a supercell of 48 atoms whose images lie 11.5 Å apart. There, at one mean-value k-point, away from Γ, VASP relaxed 21 defect structures with PBEsol, and then, with r²SCAN+rVV10, the best at each charge that the defect held. A relaxation stops, often at its first step in the second functional, once it is predicted to gain under 4 meV more in the first or 8 meV in the second, and that gain is counted. One that runs out of steps may have up to 50 meV left. The size correction (after Kumagai and Oba) uses a static permittivity of 9.7 to 9.9 by axis. Of two sites it is on the one that is lowest at a charge of −2, by 0.04 eV in PBEsol. Its other charges were started only there, and on another site its levels may differ.", "Only the nearest neighbours are listed, so longer bonds may be left out.", "The remaining notes are on the crystal's structure and ground state.", "r²SCAN+rVV10 puts Cu's and Ag's filled d levels too high, so such a compound's gap is typically 0.6 to 1.1 eV too narrow, and can close.", "With spin–orbit coupling a gap in r²SCAN+rVV10 is usually too narrow, so it needn't be nearer the real one than the gap without."], "caution": "Some of these results are doubtful; see the notes after them.", "values": {"stable_charges": null, "transition_levels": null, "formation_energy_with_fermi_level_at_valence_band_top_eV": null, "formation_energy_with_fermi_level_in_mid_gap_eV": null}, "structure": {"cell": {"a": 6.16, "c": 12.05}, "sites": [["Ag", "2a", 0, 0, 0], ["Cu", "2c", 0, 0.5, 0.25], ["Al", "2b", 0, 0, 0.5], ["Al", "2d", 0, 0.5, 0.75], ["Te", "8g", 0.2372, 0.2445, 0.3692]], "relaxed_in": "r²SCAN+rVV10", "starting_structure": "a calculated one from the Open Quantum Materials Database"}, "ground_state": {"method": "r²SCAN+rVV10", "program": "our DFT code", "energy_above_hull_meV_per_atom": 7, "magnetic_order": "none"}, "notes_on_the_results": {"notes": ["The band edges are HSE06's, by our DFT code, 2.1 eV apart. Aligned by the mean electrostatic potential, HSE06's valence-band top lies 0.43 eV below r²SCAN+rVV10's, and its conduction-band bottom 0.10 eV above r²SCAN+rVV10's, whose gap is 1.60 eV with the supercell's settings. These values leave out spin–orbit coupling, which narrows the ground state's gap by 0.14 eV. Unless it is said below, a deep level stays put while those edges move, so its depth changes by that edge's shift.", "The defect's levels aren't settled, since at a charge of −4 the whole cell rearranged. Started from the same rearrangement, the perfect supercell gains nothing that matters in PBEsol, so the rearrangement is the defect's own, and reaches too far for this cell.", "The study goes on without counting those runs of the defect, so none of the numbers below is settled. That leaves no calculated state at a charge of −4, though one there may be stable. It may lie far lower, so any formation energy below may be far too high, and any charge beyond those that were calculated is a guess. As the Fermi level rises through the gap, the defect's charge goes from 0 to −1, then −2. (0/−1) isn't settled: at a charge of 0, a further hole may well be held like the one before it, but this method can't show by how much. (−1/−2) lies 1.06 eV above the valence-band top and 1.06 eV below the conduction-band bottom. It isn't known whether the defect can turn positive.", "At a charge of −2, it has 4 Te at 2.57 Å, where Al had 4 Te at 2.64 Å. At a charge of −1, with one unpaired electron and 43% of the atoms' spin on two Cu and two Te, it has 4 Te at 2.56 to 2.59 Å, where Al had 4 Te at 2.64 Å.", "Formation energy, not settled: 0.04 eV with the Fermi level in mid-gap (1.02 eV or less at the valence-band top and −2.09 eV at the conduction-band bottom), under the conditions of growth that favour the defect most, with chemical potentials, counted from the elements at 0 K, of −0.10 eV for Cu and −1.42 eV for Al, in equilibrium with solid AgAlTe₂ from the Materials Project and solid CuTe from the Materials Project. Under the conditions that favour it least, it costs 0.71 eV more. Where the energy is below zero, the defect would form until it had moved the Fermi level. These energies put the crystal 7 meV per atom above its competing phases of other formulas, which is within the functional's error, so it is taken as level with them, which narrows the chemical potentials' range or fixes them.", "At a charge of −2 the defect can capture a hole from the valence-band top, which frees 1.06 eV. Its luminescence isn't settled, since its levels aren't, so these numbers are only for information. The atoms then move, by 1.2 amu^½ Å in mass-weighted distance, and give 0.05 eV to phonons, so the emission peaks at 1.01 eV. Of that relaxation, 0.02 eV is the correction for the cell's size, mostly for the ions' polarisation beyond it. The motion and its forces are only those within the cell. They relax too little within the cell for the phonons' energy to be told from noise, but by a classical estimate the band is 0.12 eV wide at half its height at 300 K. As it came, that energy is 28 meV, for a Huang–Rhys factor of 1.7, which is only for information. The two states' parabolas cross 5.3 eV up, which is the classical barrier to capture without light. Any error in HSE06's gap passes into these energies.", "At a charge of −4 at least one starting structure didn't settle, or rearranged the whole cell, and is left out. Where Cu has a partly filled d or f shell, its levels are less sure, since r²SCAN misplaces such a shell.", "These further numbers aren't settled. A state at a charge of −4 isn't counted, since the whole cell rearranged. If it is counted, then by r²SCAN+rVV10's own states, at +2, +1, 0, −1, −2 and −4, (0/−1) lies 0.25 eV inside the valence band, and the uncounted state at a charge of −4 misses being stable by 1.20 eV. A carrier in a wide orbital is counted from its band edge there, and moves with it from r²SCAN to HSE06. The energy of so spread a hole depends on the cell. At its one k-point, the perfect crystal's highest filled level lies 0.19 eV below the valence-band top."]}, "run_times": {"this_property": ["Our DFT code, r²SCAN single point, 2 runs (8 atoms): 10 s (36 k-points) and 19 s (200 k-points) on 4 vCPUs (AMD EPYC).", "Our DFT code, r²SCAN single point with band energies, 3 runs (8 atoms): from 14 s (36 k-points, bands at 18 k-points) to 20 s (36 k-points, bands at 62 k-points) on 4 vCPUs (AMD EPYC), summing to 48 s.", "Our DFT code, HSE06 single point with band energies (8 atoms, 4×4×4 k-mesh, bands at 2 k-points): 80 s on 16 vCPUs (AMD EPYC).", "Our DFT code, r²SCAN DFPT Γ-point phonons, permittivity and Born charges with their ground state (8 atoms, 75 k-points, 6×6×6 k-mesh for the density and further k-points of its own for the field's response): 62 s on 16 vCPUs (AMD EPYC).", "pydefect, finite-size charge corrections, 26 runs: 2 to 3 s each on 4 vCPUs, summing to 57 s.", "Its runs, timed or not, include those on the perfect crystal, and any on an element, but not those behind its hull of competing phases."]}}